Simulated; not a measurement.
{"series": "The ions of SiF₂₋ₙ(NMe2)ₙ, in the gas", "what_changes": "the number of F ligands that NMe2 replaces, n", "about": "These values are gathered from the members' own records, and the series may have further members that aren't given here. A pair of members is compared in the methods that have both. The methods disagree on it if two put it in opposite orders, each by more than any stated margin, and it's otherwise too close to tell if one is within that margin. Signs are counted likewise. A percentage is null where the mean size is within the margin. Agreement between methods doesn't show that they're right.", "quantities": [{"quantity": "the vertical ionisation energy, in eV", "methods_and_checks": ["Single points in PySCF, in a triple-zeta basis with diffuse functions (quadruple zeta for CCSD(T)), on ωB97X-D3(BJ) structures, with a shared spin–orbit shift and, unless the value is vertical, zero-point energy. A member may never have been made. The check that follows covers only the members that are marked as within it. On 58 measured vertical ionisation energies of main-group molecules (all closed-shell, and mostly halides, hydrides and organics), ωB97M-V is off by a mean of 0.14 eV (1.3%), which passes the limit of 3% that was set beforehand, as do its trends."], "members": [{"member": "SiF2", "note": "It's within the check.", "ωB97M-V": 11.18, "PBE0-D3(BJ)": 11.04, "r²SCAN-D4": 10.84, "B2GP-PLYP-D3(BJ)": 11.07, "CCSD(T)": 11.21}, {"member": "SiF(NMe2)", "ωB97M-V": 9.4, "PBE0-D3(BJ)": 9.19, "r²SCAN-D4": 9.03, "B2GP-PLYP-D3(BJ)": 9.24, "CCSD(T)": 9.36}, {"member": "Si(NMe2)2", "ωB97M-V": 7.79, "PBE0-D3(BJ)": 7.54, "r²SCAN-D4": 7.37, "B2GP-PLYP-D3(BJ)": 7.69, "CCSD(T)": 7.81}], "agreement": {"margin": 0.05, "all methods": {"on_each_member's_sign": {"agree": 3, "disagree": 0}, "on_each_pair's_order": {"agree": 3, "disagree": 0}}, "PBE0-D3(BJ) against ωB97M-V": {"on_each_member's_sign": {"agree": 3, "disagree": 0}, "on_each_pair's_order": {"agree": 3, "disagree": 0}, "mean_difference": -0.2, "mean_absolute_difference_as_percent_of_the_mean_size": 2.1, "mean_absolute_difference_in_changes_between_members_as_percent_of_their_mean_size": 3.2}, "r²SCAN-D4 against ωB97M-V": {"on_each_member's_sign": {"agree": 3, "disagree": 0}, "on_each_pair's_order": {"agree": 3, "disagree": 0}, "mean_difference": -0.377, "mean_absolute_difference_as_percent_of_the_mean_size": 4.0, "mean_absolute_difference_in_changes_between_members_as_percent_of_their_mean_size": 2.4}, "B2GP-PLYP-D3(BJ) against ωB97M-V": {"on_each_member's_sign": {"agree": 3, "disagree": 0}, "on_each_pair's_order": {"agree": 3, "disagree": 0}, "mean_difference": -0.123, "mean_absolute_difference_as_percent_of_the_mean_size": 1.3, "mean_absolute_difference_in_changes_between_members_as_percent_of_their_mean_size": 1.8}, "CCSD(T) against ωB97M-V": {"on_each_member's_sign": {"agree": 3, "disagree": 0}, "on_each_pair's_order": {"agree": 3, "disagree": 0}, "mean_difference": 0.00333, "mean_absolute_difference_as_percent_of_the_mean_size": 0.3, "mean_absolute_difference_in_changes_between_members_as_percent_of_their_mean_size": 2.1}}}, {"quantity": "the adiabatic ionisation energy, in eV", "methods_and_checks": ["Single points in PySCF, in a triple-zeta basis with diffuse functions (quadruple zeta for CCSD(T)), on ωB97X-D3(BJ) structures, with a shared spin–orbit shift and, unless the value is vertical, zero-point energy. A member may never have been made. Each ion has the lowest form that any start reached. Other isomers weren't searched for, and may lie lower. The check that follows covers only the members that are marked as within it. On 34 measured adiabatic ionisation energies of main-group molecules (mostly small hydrides, halides and alkyls, and none of Ga, In, Sn or Zn), ωB97M-V is off by a mean of 0.16 eV (1.6%), which passes the limit of 3% that was set beforehand, as do its trends."], "members": [{"member": "SiF2", "note": "It's within the check.", "ωB97M-V": 10.79, "PBE0-D3(BJ)": 10.61, "r²SCAN-D4": 10.44, "B2GP-PLYP-D3(BJ)": 10.64, "CCSD(T)": 10.77}, {"member": "SiF(NMe2)", "ωB97M-V": 8.95, "PBE0-D3(BJ)": 8.75, "r²SCAN-D4": 8.61, "B2GP-PLYP-D3(BJ)": 8.77, "CCSD(T)": 8.9}, {"member": "Si(NMe2)2", "ωB97M-V": 7.56, "PBE0-D3(BJ)": 7.34, "r²SCAN-D4": 7.23, "B2GP-PLYP-D3(BJ)": 7.38, "CCSD(T)": 7.53}], "agreement": {"margin": 0.05, "all methods": {"on_each_member's_sign": {"agree": 3, "disagree": 0}, "on_each_pair's_order": {"agree": 3, "disagree": 0}}, "PBE0-D3(BJ) against ωB97M-V": {"on_each_member's_sign": {"agree": 3, "disagree": 0}, "on_each_pair's_order": {"agree": 3, "disagree": 0}, "mean_difference": -0.2, "mean_absolute_difference_as_percent_of_the_mean_size": 2.2, "mean_absolute_difference_in_changes_between_members_as_percent_of_their_mean_size": 1.2}, "r²SCAN-D4 against ωB97M-V": {"on_each_member's_sign": {"agree": 3, "disagree": 0}, "on_each_pair's_order": {"agree": 3, "disagree": 0}, "mean_difference": -0.34, "mean_absolute_difference_as_percent_of_the_mean_size": 3.7, "mean_absolute_difference_in_changes_between_members_as_percent_of_their_mean_size": 0.6}, "B2GP-PLYP-D3(BJ) against ωB97M-V": {"on_each_member's_sign": {"agree": 3, "disagree": 0}, "on_each_pair's_order": {"agree": 3, "disagree": 0}, "mean_difference": -0.17, "mean_absolute_difference_as_percent_of_the_mean_size": 1.9, "mean_absolute_difference_in_changes_between_members_as_percent_of_their_mean_size": 0.9}, "CCSD(T) against ωB97M-V": {"on_each_member's_sign": {"agree": 3, "disagree": 0}, "on_each_pair's_order": {"agree": 3, "disagree": 0}, "mean_difference": -0.0333, "mean_absolute_difference_as_percent_of_the_mean_size": 0.4, "mean_absolute_difference_in_changes_between_members_as_percent_of_their_mean_size": 0.9}}}, {"quantity": "the peak of the total cross section for ionisation by electrons, in Å²", "methods_and_checks": ["The binary-encounter-Bethe (BEB) model, on PySCF's Hartree–Fock orbitals with its threshold moved to DFT's ionisation energy, or on G₀W₀'s levels from ωB97X-D3(BJ). Both have core potentials beyond Ne. On 13 measured peak cross sections of main-group molecules (etchants, CO2 and halides of Si, Ga, Ge and Sn), BEB on Hartree–Fock's levels is off by a mean of 1.54 Å² (20.6%), and it misses the limits that were set beforehand (20% in values, 50% in their differences, and 85% of those with the right sign). On those 13, BEB on G₀W₀'s levels is off by 22.7%, and misses the limits too. On 7 more (alcohols, oxides of nitrogen and C2H2), which are too few to judge, the two are off by 12.5% and 20.6%, or 16.1% and 19.5% with a rough value for SiMe4."], "members": [{"member": "SiF2", "BEB on Hartree–Fock's levels": 4.47, "BEB on G₀W₀'s levels": 5.04}, {"member": "SiF(NMe2)", "BEB on Hartree–Fock's levels": 11.1, "BEB on G₀W₀'s levels": 12.4}, {"member": "Si(NMe2)2", "BEB on Hartree–Fock's levels": 18.7, "BEB on G₀W₀'s levels": 20.9}], "agreement": {"BEB on G₀W₀'s levels against BEB on Hartree–Fock's levels": {"on_each_member's_sign": {"agree": 3, "disagree": 0}, "on_each_pair's_order": {"agree": 3, "disagree": 0}, "mean_difference": 1.36, "mean_absolute_difference_as_percent_of_the_mean_size": 11.9, "mean_absolute_difference_in_changes_between_members_as_percent_of_their_mean_size": 11.5}}}, {"quantity": "the mean static electronic polarisability, in Å³", "methods_and_checks": ["ωB97M-V without its VV10 term, in PySCF, with all electrons in x2c-TZVPPall and diffuse functions. The polarisability is the electronic part alone, from the dipole in small static fields. The check that follows covers only the members that are marked as within it. On 16 measured polarisabilities (of hydrides, halides, three metallocenes and OsO4), ωB97M-V is off by a mean of 0.31 Å³ (3.6%), which passes the limit of 6% that was set beforehand, as do its trends."], "members": [{"member": "SiF2", "note": "It's within the check.", "ωB97M-V": 4.29}, {"member": "SiF(NMe2)", "ωB97M-V": 9.63}, {"member": "Si(NMe2)2", "ωB97M-V": 15.3}]}]}